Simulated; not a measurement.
{"series": "Core levels of the products of the adsorption of compounds of Ti on bare CoSi₂(111), ending in a Si–Co–Si trilayer", "what_changes": "the ligands", "about": "These values are gathered from the members' own records, and the series may have further members that aren't given here. A pair of members is compared in the methods that have both. The methods disagree on it if two put it in opposite orders, each by more than any stated margin, and it's otherwise too close to tell if one is within that margin. Signs are counted likewise. A percentage is null where the mean size is within the margin. Agreement between methods doesn't show that they're right.", "quantities": [{"quantity": "Ti 2p3/2 binding energy from the Fermi level, in eV", "methods_and_checks": ["Plane-wave PAW DFT in VASP 6.6.1, as the difference of total energies with and without a core hole, corrected on a surface for the hole's periodic images. Each functional takes the same structure, which r²SCAN+rVV10 in our DFT code relaxed, mostly from a learned potential's proposal. Each element's binding energies are tied to one measured line, so the functionals' agreement on their size shows little, and it's their changes between members that test them. The runs have a frozen core, and on our test molecules r²SCAN's 2p shifts of Al, Si, P and S were on average 6 to 7% larger than all-electron PySCF's, by up to 0.6 eV, and some metals' were off by as large a share or more. A small shift whose initial- and final-state parts nearly cancel can be off by a larger one. A member with unlike atoms of an element gives the sort that its note names. Unless the quantity names an element, that atom can be of another element from one member to the next, as the one that binds comes first. Outside metals each face has its own zero, its vacuum level, so a change of binding energy between faces includes that of their potentials, and spectra wouldn't show it as it stands. Members can differ in their site and coverage, and their own records have the known errors."], "members": [{"member": "TiCl4", "note": "2p3/2 of Ti in Cl3Ti, bonded to 3 Cl, and to 4 Si and 3 Co of the surface; its own record has a doubt; its sort is unchecked against measurements. The runs have no spin, and for such a Ti cases with and without spin compare poorly.", "RPBE": 454.75, "PBEsol": 454.74}, {"member": "TiBr4", "note": "2p3/2 of Ti in Br3Ti, bonded to 3 Br, and to 4 Si and 3 Co of the surface; its own record has a doubt; its sort is unchecked against measurements. The runs have no spin, and for such a Ti cases with and without spin compare poorly.", "RPBE": 454.65, "PBEsol": 454.64}, {"member": "TiI4", "note": "The runs have no spin, and for such a Ti cases with and without spin compare poorly.", "RPBE": 454.24, "PBEsol": 454.22}]}, {"quantity": "shift of the named atom's line from the free molecule's, in eV", "methods_and_checks": ["Plane-wave PAW DFT in VASP 6.6.1, as the difference of total energies with and without a core hole, corrected on a surface for the hole's periodic images. Each functional takes the same structure, which r²SCAN+rVV10 in our DFT code relaxed, mostly from a learned potential's proposal. Each element's binding energies are tied to one measured line, so the functionals' agreement on their size shows little, and it's their changes between members that test them. The runs have a frozen core, and on our test molecules r²SCAN's 2p shifts of Al, Si, P and S were on average 6 to 7% larger than all-electron PySCF's, by up to 0.6 eV, and some metals' were off by as large a share or more. A small shift whose initial- and final-state parts nearly cancel can be off by a larger one. A member with unlike atoms of an element gives the sort that its note names. Unless the quantity names an element, that atom can be of another element from one member to the next, as the one that binds comes first. Outside metals each face has its own zero, its vacuum level, so a change of binding energy between faces includes that of their potentials, and spectra wouldn't show it as it stands. Members can differ in their site and coverage, and their own records have the known errors."], "members": [{"member": "TiCl4", "note": "2p3/2 of Ti in Cl3Ti, bonded to 3 Cl, and to 4 Si and 3 Co of the surface; counted from free TiCl4's Ti bonded to 4 Cl; its own record has a doubt; its sort is unchecked against measurements. The runs have no spin, and for such a Ti cases with and without spin compare poorly.", "RPBE": -4.79, "PBEsol": -4.61}, {"member": "TiBr4", "note": "2p3/2 of Ti in Br3Ti, bonded to 3 Br, and to 4 Si and 3 Co of the surface; counted from free TiBr4's Ti bonded to 4 Br; its own record has a doubt; its sort is unchecked against measurements. The runs have no spin, and for such a Ti cases with and without spin compare poorly.", "RPBE": -4.03, "PBEsol": -3.92}, {"member": "TiI4", "note": "The runs have no spin, and for such a Ti cases with and without spin compare poorly.", "RPBE": -3.47, "PBEsol": -3.39}]}, {"quantity": "shift from the substrate's own line, of a surface atom that the species has changed, in eV", "methods_and_checks": ["Plane-wave PAW DFT in VASP 6.6.1, as the difference of total energies with and without a core hole, corrected on a surface for the hole's periodic images. Each functional takes the same structure, which r²SCAN+rVV10 in our DFT code relaxed, mostly from a learned potential's proposal. Each element's binding energies are tied to one measured line, so the functionals' agreement on their size shows little, and it's their changes between members that test them. The runs have a frozen core, and on our test molecules r²SCAN's 2p shifts of Al, Si, P and S were on average 6 to 7% larger than all-electron PySCF's, by up to 0.6 eV, and some metals' were off by as large a share or more. A small shift whose initial- and final-state parts nearly cancel can be off by a larger one. A member with unlike atoms of an element gives the sort that its note names. Unless the quantity names an element, that atom can be of another element from one member to the next, as the one that binds comes first. Outside metals each face has its own zero, its vacuum level, so a change of binding energy between faces includes that of their potentials, and spectra wouldn't show it as it stands. Members can differ in their site and coverage, and their own records have the known errors."], "members": [{"member": "TiCl4", "note": "2p3/2 of surface Co bonded to 7 Si, and to Cl and Ti of the species; its sort is unchecked against measurements", "r²SCAN": -0.09, "RPBE": -0.12, "PBEsol": -0.1}, {"member": "TiBr4", "note": "2p3/2 of surface Co bonded to 7 Si, and to Br and Ti of the species; its sort is unchecked against measurements", "r²SCAN": -0.09, "RPBE": -0.12, "PBEsol": -0.1}, {"member": "TiI4", "note": "2p3/2 of surface Co bonded to 7 Si, and to I and Ti of the species; its sort is unchecked against measurements", "r²SCAN": -0.11, "RPBE": -0.13, "PBEsol": -0.11}], "agreement": {"margin": 0.1, "all methods": {"on_each_member's_sign": {"agree": 1, "disagree": 0, "too_close_to_tell": 2}, "on_each_pair's_order": {"agree": 0, "disagree": 0, "too_close_to_tell": 3}}, "RPBE against r²SCAN": {"on_each_member's_sign": {"agree": 1, "disagree": 0, "too_close_to_tell": 2}, "on_each_pair's_order": {"agree": 0, "disagree": 0, "too_close_to_tell": 3}, "mean_difference": -0.0267, "mean_absolute_difference_as_percent_of_the_mean_size": null, "mean_absolute_difference_in_changes_between_members_as_percent_of_their_mean_size": null}, "PBEsol against r²SCAN": {"on_each_member's_sign": {"agree": 1, "disagree": 0, "too_close_to_tell": 2}, "on_each_pair's_order": {"agree": 0, "disagree": 0, "too_close_to_tell": 3}, "mean_difference": -0.00667, "mean_absolute_difference_as_percent_of_the_mean_size": null, "mean_absolute_difference_in_changes_between_members_as_percent_of_their_mean_size": null}}}]}